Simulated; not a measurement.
{"formula": "Sm3RuO7", "space_group": "Amm2", "property": "Bader charges", "method": {"name": "r²SCAN, with Bader's analysis of the density", "program": "our DFT code", "known_error": "In our tests on ten compounds of lanthanides with 4f in the core, our DFT code's charge on the lanthanide was 0.03 to 0.08 e higher than VASP's, and no other element's differed by more."}, "notes": ["Sites are numbered by element in the order of the structure's list, and are given only where an element's atoms differ by 0.05 e or more.", "A Bader charge is not an oxidation state: in a salt it's usually smaller, and in an alloy it also counts how the atoms share the space.", "Our own script averages the atoms' charges, and gives any maximum of the density on a bond between two like atoms of a non-metal or metalloid to those atoms.", "The remaining notes are on the crystal's structure and ground state.", "Sm is calculated as trivalent, with its 4f electrons held in the core, so their moment and levels are left out. Its PAW file is pslibrary's, regenerated with an added f projector that was set by agreement with VASP.", "Sm's empty 4f level may really lie below the conduction band, and narrow the gap.", "r²SCAN can choose the wrong magnetic order, or give one to a crystal that really has none."], "caution": "The crystal's structure or ground state is in some doubt; see the notes after the results.", "structure": {"cell": {"a": 7.431, "b": 10.722, "c": 7.449}, "sites": [["Sm", "4c", 0.2475, 0, 0], ["Sm", "4d", 0, 0.2196, 0.3357], ["Sm", "4e", 0.5, 0.2268, 0.7306], ["Ru", "4c", 0.2515, 0, 0.537], ["O", "2a", 0, 0, 0.4583], ["O", "2b", 0.5, 0, 0.6264], ["O", "4d", 0, 0.1336, 0.0583], ["O", "4e", 0.5, 0.1312, 0.0069], ["O", "8f", 0.2117, 0.126, 0.7279], ["O", "8f", 0.2927, 0.1287, 0.3638]], "relaxed_in": "r²SCAN", "starting_structure": "a measured one from the Crystallography Open Database"}, "values": {"mean_charges_e": {"Sm": 2.21, "Ru": 2.13, "O": -1.25}, "charges_of_unlike_sites_e": {"O1": -1.11, "O2": -1.11, "O3": -1.42, "O4": -1.42, "O5": -1.24, "O6": -1.17}, "mean_basin_volumes_Å3": {"Sm": 15.2, "Ru": 9.8, "O": 13.3}}, "ground_state": {"method": "r²SCAN", "program": "our DFT code", "energy_above_hull_meV_per_atom": 0, "magnetic_order_without_4f_moments": "antiferromagnetic"}, "notes_on_the_results": {"notes": ["The remaining notes are on the crystal's structure and ground state.", "The crystal's relaxation began in space group Cmcm with 22 atoms in the primitive cell, and didn't keep that symmetry.", "The pattern of the opposed spins is in doubt, since the order that was lowest in rougher runs seems to lack a change of structure by which the ground state gained. In rougher runs, whose k-points may differ, another magnetic order has nearly the lowest one's energy, and a gap in r²SCAN that is about 0.3 eV narrower.", "Without a U, the gap in r²SCAN of a compound with moments on an open d shell can be several times too narrow.", "The ground state leaves out spin–orbit coupling, which is strong on Ru, and can change or remove the moments, and with them the order and any gap."]}, "run_times": {"this_property": ["Our DFT code, r²SCAN single point with Bader charges (44 atoms, 96 k-points, spin-polarised): 2.6 min on 16 vCPUs (AMD EPYC)."]}}